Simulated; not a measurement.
{"formula": "NiSiF6", "space_group": "P-31c", "property": "electric field gradients and quadrupole couplings", "method": {"name": "r²SCAN+U (U = 2.4 eV on Ni)", "program": "our DFT code", "known_error": "In our tests on 74 crystals, none a known magnet or with a U, 83 quadrupole couplings lay typically 10% from the measured ones, but small ones can be far off, and in four salts with nearly degenerate d orbitals Fe's Mössbauer splittings were mostly 1.6 to 3 times too large."}, "notes": ["The gradients are for atoms at rest. Vzz is the tensor's principal value of largest size. A coupling is the size of eQVzz/h, for the isotope's tabulated quadrupole moment Q (Stone, IAEA, INDC(NDS)-0833, 2021).", "The gradient at Ni is less sure than the known error says. In our repeats of gradients over 0.3 × 10²¹ V/m² that passed our other checks, our DFT code's and VASP's sizes differed by over a quarter at 17 of 48 sites of Ni and 12 of 44 of Ir, against 4% of all others.", "The gradients are those of the magnetic state, whose order, uneven filling of the orbitals or slight distortion can give a site a gradient or an asymmetry that the structure's symmetry forbids. Where it makes a site's atoms differ, the largest is given. An NQR line leaves out the hyperfine field of that order, which would split it.", "The remaining notes are on the crystal's structure and ground state.", "In our tests on five chlorides and bromides, the gap in r²SCAN with a U was up to 1.5 eV too narrow. We have tested no fluoride, whose gap may be several eV too narrow.", "r²SCAN+U can choose the wrong magnetic order, or give one to a crystal that really has none."], "caution": "The crystal's structure or ground state is in some doubt; see the notes after the results.", "structure": {"cell": {"a": 4.681, "c": 8.726}, "sites": [["Ni", "2c", "1/3", "2/3", 0.25], ["Si", "2b", 0, 0, 0], ["F", "12i", 0.0107, 0.3009, 0.1121]], "relaxed_in": "r²SCAN+U (U = 2.4 eV on Ni)", "starting_structure": "a calculated one from the Alexandria database"}, "values": {"sites": {"Ni": {"Vzz_1e21_V_per_m2": 0.27, "asymmetry": 0.0, "Vzz_axis": "along c", "isotope": "61Ni", "quadrupole_coupling_size_MHz": 1.04, "highest_NQR_line_MHz": 0.52}, "Si": {"Vzz_1e21_V_per_m2": -0.165, "asymmetry": 0.0}, "F": {"Vzz_1e21_V_per_m2": 15.0, "asymmetry": 0.23}}}, "ground_state": {"method": "r²SCAN+U", "program": "our DFT code", "energy_above_hull_meV_per_atom": 20, "magnetic_order": "antiferromagnetic", "kind_of_order_is_decided_in_this_method": false}, "notes_on_the_results": {"notes": ["By Löwdin's projections, Ni's d orbitals hold 8.15 electrons, and dxy + dx²−y² − (dxz + dyz)/2 − dz² is +0.04, with z along the axis of Vzz. These counts move charge from anions to cations, so they compare only between sites with like neighbours, and to about 0.03 electron. A positive imbalance makes Vzz more positive, but uneven p orbitals, which aren't counted, often outweigh it.", "The remaining notes are on the crystal's structure and ground state.", "The crystal lies 20 meV per atom above another structure of this formula, one built by analogy with a form of NiSnF₆, in space group R-3.", "The magnetic order is undecided, since the lowest states are too close to rank with confidence.", "The gap depends on the order: in r²SCAN+U and on the same k-points, another state, with a net moment of 2.0 μB per formula unit, has a gap that is 0.17 eV narrower."]}, "run_times": {"this_property": ["Our DFT code, r²SCAN+U single point with electric field gradients (16 atoms, 320 k-points, spin-polarised): 22 s on 16 vCPUs (AMD EPYC).", "Our DFT code, r²SCAN+U single point (16 atoms, 320 k-points, spin-polarised): 22 s on 16 vCPUs (AMD EPYC).", "Together these used 12 vCPU-minutes."]}}